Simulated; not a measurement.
{"formula": "W5B21", "space_group": "P6_3/m", "property": "the elastic constants, and the bulk, shear and Young's moduli", "method": {"name": "small strains, starting from the crystal as relaxed in vdW-DF-cx", "program": "VASP 6.6.1", "run_in": "vdW-DF-cx", "as_run": ["VASP strained the relaxed crystal, in vdW-DF-cx."], "by_quantity": ["elastic constant C₁₁, elastic constant C₁₂, elastic constant C₁₃, elastic constant C₃₃, elastic constant C₄₄, elastic constant C₆₆: vdW-DF-cx; in the model cell's axes, which needn't be the real crystal's"], "in_general": "The cell is strained slightly along each independent direction, its atoms are relaxed, and the elastic constants are read from the stresses, in the ground state's own method and magnetic order. The moduli are Hill's means for a dense polycrystal at 0 K. They say how a perfect crystal gives at first, and nothing of when it yields or breaks. Our DFT code, VASP or ABINIT gives the forces and stresses, and our own scripts fit the constants to them. Outside our DFT code they also relax the atoms, and they correct VASP's stress for its cutoff.", "caveats": ["The compound usually called WB₄ is really about WB₄.₂, with triangles of B in place of a third of the W on one site, at random. This is an ordered model of it. Stoichiometric WB₄, made under high pressure, is calculated apart."]}, "notes": ["VASP strained the relaxed crystal, in vdW-DF-cx."], "structure": {"cell": {"a": 8.991, "c": 6.34}, "sites": [["W", "2a", 0, 0, 0.25], ["W", "2c", "1/3", "2/3", 0.25], ["W", "6h", -0.0017, 0.3348, 0.25], ["B", "6h", 0.5472, 0.3359, 0.25], ["B", "12i", 0.1108, 0.2226, 0.0021], ["B", "12i", 0.1108, 0.5539, -0.0044], ["B", "12i", 0.2197, 0.4437, -0.0029]], "relaxed_in": "vdW-DF-cx", "starting_structure": "a guess, made by ordering the partly filled sites of the structure that Lech et al. measured in 2015"}, "values": {"bulk_modulus_in_GPa": 287, "shear_modulus_in_GPa": 242, "Young's_modulus_in_GPa": 567}, "notes_on_the_results": {"notes": ["Elastic constants in GPa (atoms relaxed under strains of about 2%, x along a and y in the plane of a and b): C₁₁ = 610, C₁₂ = 113, C₁₃ = 150, C₃₃ = 535, C₄₄ = 260.", "A polycrystal, by Hill's mean: bulk modulus 287 GPa, shear modulus 242 GPa, Young's modulus 567 GPa, Poisson's ratio 0.17."]}, "run_times": {"this_calculation": ["The learned potential PET-OMat, finite-difference Hessian to precondition DFT's relaxation, 4 runs (52 atoms): 14 to 32 s each on 4 vCPUs (AMD EPYC), summing to 89 s.", "VASP, vdW-DF-cx relaxation in a fixed cell for the elastic constants, 4 runs (52 atoms, 441 k-points): from 21 min (4 steps) to 3.3 h (8 steps) on 32 vCPUs, summing to 6.8 h.", "Together these used 218 vCPU-hours."]}}